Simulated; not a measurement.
{"formula": "Y3AlO6", "space_group": "Cmc2_1", "property": "point defect", "of": {"defect": "Mg on Y's site", "site": ["Y", "8b", 0.1927, 0.3941, 0.0447]}, "method": {"name": "HSE06 supercell at one k-point, with the atoms held where r²SCAN left them after a search in PBEsol, and corrected for its size", "program": "VASP 6.6.1, with our DFT code for the band gap and the permittivities, and pydefect 0.10.1 for the correction", "known_error": "Only two deep acceptors' levels were checked, which were 0.06 and 0.13 eV deeper than measured; it binds localised holes less deeply than our study in r²SCAN, by up to 2 eV in the widest gaps."}, "notes": ["This Mg has no valence electron left to give once the defect's charge is −1, so at +1 the further holes are on the host's atoms. Only the nearest neighbours are listed, so longer bonds may be left out.", "The remaining notes are on the crystal's structure and ground state.", "The gap in r²SCAN is typically 20 to 30% too narrow, by our tests."], "caution": "Some of these results are doubtful; see the notes after them.", "values": {"host_band_gap_eV": 6.08, "stable_charges": [1, -1], "transition_levels": [{"charges": "+1/-1", "above_valence_band_eV": 1.22, "below_conduction_band_eV": 4.85}]}, "structure": {"cell": {"a": 8.818, "b": 11.051, "c": 5.355}, "sites": [["Y", "4a", 0, 0.1032, 0], ["Y", "8b", 0.1927, 0.3941, 0.0447], ["Al", "4a", 0, 0.3056, 0.5813], ["O", "4a", 0, 0.2864, 0.2539], ["O", "4a", 0, 0.4548, 0.7065], ["O", "8b", 0.153, 0.238, 0.7453], ["O", "8b", 0.1605, 0.0157, 0.2738]], "relaxed_in": "r²SCAN", "starting_structure": "a calculated one from the Materials Project"}, "ground_state": {"method": "r²SCAN", "program": "our DFT code", "energy_above_hull_meV_per_atom": 15, "magnetic_order": "none"}, "notes_on_the_results": {"notes": ["Charges from +3 to −1 were calculated, in a supercell of 80 atoms whose images lie 10.3 Å apart. There, at one mean-value k-point, away from Γ, VASP relaxed 16 defect structures with PBEsol, and then, with r²SCAN, the best at each charge that the defect held. A relaxation stops, often at its first step in the second functional, once it is predicted to gain under 4 meV more in the first or 8 meV in the second, and that gain is counted. One that runs out of steps may have up to 50 meV left. The size correction (after Kumagai and Oba) uses a static permittivity of 12.8 to 13.7 by axis. Of two sites it is on the one that is lowest at a charge of −1, by 0.67 eV in PBEsol. Its other charges were started only there, and on another site its levels may differ.", "VASP then ran HSE06 on four of the defect's structures and on the perfect cell, with the atoms held. Those are the states that were stable in r²SCAN or might become so, and the hybrid hasn't tested any other charge. The valence-band top is the perfect cell's highest level, moved by r²SCAN's step from its k-point to the true top, and the gap of 6.1 eV is HSE06's by our DFT code.", "As the Fermi level rises through the gap, the defect's charge goes from +1 to −1. (+1/−1) lies 1.22 eV above the valence-band top and 4.85 eV below the conduction-band bottom. It takes more than one electron at once (negative U), and there the charge 0 lies 0.20 eV higher.", "Counting from the valence-band top, the study from r²SCAN's energies, in the same gap, has (+1/0) unsettled at 0.85 eV; (0/−1) at 1.44 eV. That study's energy at a charge of 0 isn't plain r²SCAN's, whose self-interaction tends to spread a carrier. The trapped hole's energy is taken from its orbital, as calculated in the same structure without that carrier.", "At a charge of −1, it has 5 O at 2.01 to 2.28 Å, where Y had 7 O at 2.18 to 2.57 Å (of which 2 O are now 3.02 to 3.15 Å away), and lies 0.4 Å off the site. At a charge of +1, it has 5 O at 1.94 to 2.31 Å, where Y had 7 O at 2.18 to 2.57 Å (of which 2 O are now 3.03 to 3.19 Å away), and lies 0.6 Å off the site, and one O atom has moved 0.9 Å towards the defect's site, and two O have formed a bond of 1.52 Å.", "At a charge of +1, HSE06 leaves a force of 0.8 eV/Å, net of any in the perfect cell, on an atom, so that state might gain up to some tenths of an eV by relaxing. With self-interaction taken out, the study in r²SCAN traps a hole 1.44 eV from the valence-band top, at a charge of 0. Methods can differ by half an eV or more on such a carrier, even on one structure.", "HSE06 often makes so wide a gap too narrow, by a few tenths of an eV or, in the widest, by over 2 eV, so levels may lie further from one edge or both than is given, and one just inside the true gap may be missed.", "The remaining notes are on the crystal's structure and ground state.", "Learned potentials relaxed some other structures of this formula and put them higher, and DFT didn't calculate them, so one may still be lower."]}, "run_times": {"this_property": ["Our DFT code, r²SCAN single point (20 atoms, 48 k-points): 19 s on 4 vCPUs (Intel Xeon Platinum 8488C).", "Our DFT code, HSE06 single point with band energies (20 atoms, 36 k-points, bands at 5 k-points): 1.9 min on 16 vCPUs (AMD EPYC).", "Our DFT code, r²SCAN single point with band energies (20 atoms, 90 k-points, bands at 4 k-points): 14 s on 4 vCPUs (AMD EPYC 9R45).", "Our DFT code, r²SCAN DFPT Γ-point phonons, permittivity and Born charges with their ground state (20 atoms, 48 k-points, further k-points of its own for the field's response): 39 s on 16 vCPUs (AMD EPYC).", "pydefect, finite-size charge corrections, 26 runs: 2 to 4 s each on 4 vCPUs, summing to 56 s.", "Its runs, timed or not, include those on the perfect crystal, and the semilocal search for the defect's structures."]}}